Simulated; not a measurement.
{"material": "amorphous SiO₂/largely crystalline HfO₂ with an oxide layer of Li, at 3.6×10¹⁴ cations/cm²", "family": "thinner and thicker dipole layers between amorphous silica and largely crystalline hafnia", "design": {"dopant": "Li", "codopant": null, "share": 50, "cations": 4}, "added_cations_1e14_per_cm2": {"Li": 3.63}, "method": "Learned potentials made this structure. NEP89 quenched the two films, and PET-MAD relaxed them, and then, with every mass set to 25 u, melted the middle of the stack at 5000 K, held it at 3200 K for 4.5 ps, cooled it to 1400 K in 9 ps and then to 100 K, and relaxed it. r²SCAN at 500 eV (PAW, Γ point, dipole correction) then relaxed it for up to 12 steps, towards 0.12 eV/Å. Atoms tagged 0 stayed where the potentials put them, and those tagged 2 moved as one body. The undoped stacks' and crystalline oxides' values were calculated beforehand in the DFT code, with the same PAW files. A threshold shift is the vacuum step of a blank, which is the same stack with a layer of HfO₂, less this stack's. The blank's layer has as many cations as this one. What HSE06 adds to the blank is taken from a blank with eight. No cell was tested for whether bonds still join the silica to the hafnia.", "check_against_measurements": "At this dose the method failed its check. With La, Al and Y, mean shifts from the blank were 0.165 V off, where predicting no shift gives 0.166, though the three came out in the measured order. From the stack with no layer, which wasn't the check's zero, they were 0.05 V off. The measured values were interpolated or scaled from other doses, and the other elements and quantities are unchecked at this one. No measured shift was compared for Li.", "limits": "There is no silicon channel, gate metal or fixed charge, and the layer was put at the interface by hand. The potentials have no explicit long-range electrostatics. PET-MAD's energies favour large dipoles more than r²SCAN's do, so it probably exaggerates differences between layers. The slab's free faces can set its gap. The melt's height is fixed by an assumed volume for each oxide, which the added thickness mostly repeats.", "note": "This is one small glass. Its step scatters from glass to glass by 0.6 to 1.2 V, depending on the layer, so only the mean of many is a prediction. A state's shares are as the DFT code divides it among the atoms, and another division would give other shares.", "zero_of_the_shifts": "The blank only adds HfO₂ to HfO₂, which should shift nothing, yet its vacuum step lies 0.21 ± 0.05 V from that of the stack with no layer, for an unknown cause. So the zero of these shifts is unsure by about that much, and those from the blank were mostly more negative than the measured ones.", "threshold_shift_of_all_cells_V": {"mean": -0.721, "standard_error": 0.085, "cells": 127, "mean_from_the_stack_with_no_layer": -0.509}, "r2SCAN": {"vacuum_step_hafnia_less_silica_eV": -2.258, "slab_gap_eV": 2.298, "highest_filled_state_shares": {"O": 0.94, "Si": 0.04, "Hf": 0.0, "Li": 0.02}, "lowest_empty_state_shares": {"O": 0.4, "Si": 0.0, "Hf": 0.6, "Li": 0.0}, "threshold_shift_V": 1.967, "largest_force_left_eV_per_angstrom": 0.067, "dopants": {"Li": {"effective_coordination_number": 2.41, "oxygen_bond_angstrom": 1.897, "share_of_its_oxygens_on_Si": 0.9, "share_of_its_oxygens_on_Hf": 0.4}}, "Si_O_Si_bridges": 42, "oxygens_on_one_Si": 12, "O_O_bonds": 0}, "structure_from_the_learned_potentials": {"cell_angstrom": [10.5, 10.5, 27.0], "elements": "O O O O Si O O Si O Si O Si O O O O O Si Si O O Si Si Si O Si O O O Si O O O Si Si O O O Si O Si O O Si O Si O O Si O O O O O Si O O O O O O Si O Si Si O O O Si O O Si O O Hf O O O O O Hf O Hf Hf O O O Hf Hf O Hf Hf O O Hf Hf O O O O O O O O O Hf O O Hf Hf O O O O O O O Hf O O O Hf Hf Hf O Hf Hf O O O Hf O O O Hf O O O Hf O Hf O Hf O Li Li Li Li O O", "tags": "111010101100111010101010011111110101000001110000000000011001110011110001112212122212112122222111111122121221212212112121112111222212211221112122111111", "positions_angstrom": [[3.693, 5.427, 11.876], [7.701, 8.158, 9.838], [9.362, 8.889, 12.716], [5.884, 2.443, 5.646], [10.442, 10.057, 12.297], [0.564, 1.267, 5.561], [5.118, 3.751, 10.411], [8.22, 1.629, 8.446], [8.945, 5.905, 9.427], [4.286, 5.141, 10.412], [4.979, 0.571, 7.412], [3.121, 4.092, 7.829], [7.504, 7.586, 14.023], [0.79, 9.289, 11.064], [1.601, 5.243, 13.305], [8.508, 2.124, 5.407], [2.472, 0.037, 15.623], [9.2, 8.319, 6.024], [1.623, 7.858, 11.011], [8.0, 7.351, 5.418], [5.669, 1.126, 9.852], [5.835, 0.018, 8.665], [8.978, 7.427, 13.323], [1.862, 1.843, 8.924], [3.276, 1.653, 5.778], [4.274, 7.77, 9.208], [8.516, 2.147, 9.94], [3.206, 4.96, 9.215], [0.642, 6.567, 10.715], [2.857, 6.192, 13.041], [9.948, 3.983, 11.211], [2.288, 7.654, 12.49], [7.012, 6.582, 7.695], [9.758, 5.66, 10.797], [3.934, 6.487, 6.316], [2.868, 8.007, 9.988], [9.583, 1.3, 7.643], [5.411, 6.386, 5.622], [4.66, 1.943, 6.596], [0.157, 7.94, 5.374], [6.974, 6.236, 6.093], [0.865, 10.349, 13.592], [3.172, 1.907, 9.916], [9.864, 2.314, 10.813], [1.915, 0.639, 7.832], [9.534, 1.0, 6.04], [1.792, 3.168, 7.961], [2.84, 7.321, 5.457], [8.152, 7.243, 8.655], [7.395, 0.229, 8.258], [2.162, 9.77, 5.571], [4.149, 7.168, 7.758], [7.429, 4.682, 5.775], [3.195, 5.057, 6.541], [1.643, 8.293, 5.954], [4.769, 1.906, 12.134], [5.078, 6.582, 10.099], [9.048, 9.944, 5.772], [7.467, 2.858, 7.688], [8.95, 6.23, 12.141], [0.511, 5.772, 18.001], [4.662, 2.168, 10.561], [4.41, 3.12, 7.685], [1.981, 0.748, 6.186], [5.085, 1.08, 13.498], [0.627, 1.905, 9.921], [5.186, 9.114, 9.159], [9.812, 1.021, 11.85], [7.337, 3.072, 6.08], [9.196, 7.953, 7.626], [1.437, 8.235, 7.551], [3.386, 1.41, 15.932], [7.254, 0.684, 17.204], [5.655, 8.738, 15.872], [2.142, 0.472, 21.198], [0.39, 6.871, 21.622], [5.814, 3.311, 15.904], [2.146, 9.719, 19.614], [0.539, 0.394, 17.25], [5.643, 9.726, 19.61], [9.141, 0.473, 21.196], [5.643, 7.199, 19.811], [9.313, 4.392, 17.472], [5.642, 0.476, 21.194], [9.201, 0.934, 15.674], [7.46, 3.528, 17.908], [5.642, 1.949, 19.804], [7.439, 2.196, 15.713], [7.394, 8.313, 20.094], [7.393, 4.43, 21.567], [5.642, 5.725, 21.199], [0.394, 3.058, 20.096], [3.894, 4.43, 21.57], [2.175, 2.472, 16.187], [7.426, 7.542, 16.124], [9.148, 10.123, 17.367], [7.374, 8.648, 17.915], [9.217, 8.661, 16.039], [4.279, 0.814, 17.144], [0.77, 4.932, 15.853], [0.393, 4.428, 21.567], [9.143, 7.194, 19.801], [3.853, 3.321, 18.047], [7.396, 6.873, 21.621], [8.825, 3.724, 15.501], [7.393, 3.063, 20.093], [2.143, 7.191, 19.808], [9.99, 6.726, 14.397], [3.891, 8.311, 20.098], [0.623, 1.158, 15.178], [7.393, 9.681, 21.569], [0.391, 9.678, 21.564], [6.599, 1.294, 14.124], [2.143, 1.942, 19.806], [8.73, 6.215, 16.837], [3.94, 8.606, 17.89], [3.89, 6.871, 21.626], [5.462, 4.404, 17.436], [9.144, 1.944, 19.806], [2.054, 7.905, 16.157], [3.813, 6.627, 14.273], [2.013, 4.23, 17.481], [3.892, 3.062, 20.096], [10.474, 4.528, 14.134], [0.41, 2.661, 13.958], [4.071, 7.22, 16.145], [2.142, 5.722, 21.199], [5.642, 4.477, 19.612], [3.892, 1.622, 21.622], [3.894, 9.68, 21.571], [2.035, 9.529, 17.451], [7.392, 1.623, 21.619], [9.14, 9.722, 19.611], [4.07, 1.809, 14.558], [5.682, 9.944, 17.541], [9.144, 4.471, 19.61], [0.392, 1.62, 21.625], [0.314, 3.147, 17.997], [0.172, 7.024, 16.474], [4.695, 10.038, 13.352], [9.142, 5.724, 21.193], [0.345, 8.504, 17.987], [0.394, 8.308, 20.093], [2.145, 4.47, 19.615], [0.224, 8.996, 8.517], [6.619, 7.378, 10.977], [2.827, 9.602, 13.677], [6.077, 9.064, 13.976], [5.93, 6.248, 16.622], [3.543, 5.567, 17.055]]}, "structure_after_r2SCAN": {"cell_angstrom": [10.5, 10.5, 27.0], "elements": "O O O O Si O O Si O Si O Si O O O O O Si Si O O Si Si Si O Si O O O Si O O O Si Si O O O Si O Si O O Si O Si O O Si O O O O O Si O O O O O O Si O Si Si O O O Si O O Si O O Hf O O O O O Hf O Hf Hf O O O Hf Hf O Hf Hf O O Hf Hf O O O O O O O O O Hf O O Hf Hf O O O O O O O Hf O O O Hf Hf Hf O Hf Hf O O O Hf O O O Hf O O O Hf O Hf O Hf O Li Li Li Li O O", "tags": "111010101100111010101010011111110101000001110000000000011001110011110001112212122212112122222111111122121221212212112121112111222212211221112122111111", "positions_angstrom": [[3.617, 5.37, 11.815], [7.728, 8.145, 9.853], [9.254, 8.789, 12.619], [5.884, 2.443, 5.646], [10.336, 9.942, 12.183], [0.564, 1.267, 5.561], [5.132, 3.749, 10.395], [8.22, 1.629, 8.446], [8.927, 5.863, 9.355], [4.286, 5.128, 10.383], [4.979, 0.571, 7.412], [3.121, 4.092, 7.829], [7.374, 7.453, 13.866], [0.697, 9.192, 10.956], [1.479, 5.133, 13.196], [8.508, 2.124, 5.407], [2.323, -0.119, 15.487], [9.2, 8.319, 6.024], [1.568, 7.784, 10.932], [8.0, 7.351, 5.418], [5.668, 1.12, 9.856], [5.835, 0.018, 8.665], [8.867, 7.327, 13.207], [1.862, 1.843, 8.924], [3.276, 1.653, 5.778], [4.266, 7.769, 9.204], [8.492, 2.154, 9.933], [3.202, 4.962, 9.201], [0.62, 6.478, 10.63], [2.731, 6.092, 12.954], [9.923, 3.928, 11.2], [2.167, 7.571, 12.439], [7.012, 6.582, 7.695], [9.73, 5.588, 10.716], [3.934, 6.487, 6.316], [2.858, 7.986, 9.986], [9.583, 1.3, 7.643], [5.411, 6.386, 5.622], [4.66, 1.943, 6.596], [0.157, 7.94, 5.374], [6.974, 6.236, 6.093], [0.761, 10.222, 13.478], [3.168, 1.917, 9.908], [9.846, 2.254, 10.795], [1.915, 0.639, 7.832], [9.534, 1.0, 6.04], [1.792, 3.168, 7.961], [2.84, 7.321, 5.457], [8.152, 7.243, 8.655], [7.395, 0.229, 8.258], [2.162, 9.77, 5.571], [4.149, 7.168, 7.758], [7.429, 4.682, 5.775], [3.195, 5.057, 6.541], [1.643, 8.293, 5.954], [4.723, 1.905, 12.112], [5.066, 6.579, 10.103], [9.048, 9.944, 5.772], [7.467, 2.858, 7.688], [8.884, 6.144, 12.033], [0.344, 5.608, 17.851], [4.657, 2.172, 10.538], [4.41, 3.12, 7.685], [1.981, 0.748, 6.186], [4.981, 0.962, 13.399], [0.63, 1.87, 9.93], [5.187, 9.109, 9.164], [9.72, 0.907, 11.758], [7.337, 3.072, 6.08], [9.196, 7.953, 7.626], [1.437, 8.235, 7.551], [3.23, 1.243, 15.831], [7.087, 0.52, 17.07], [5.497, 8.588, 15.713], [1.974, 0.293, 21.032], [0.221, 6.692, 21.456], [5.663, 3.188, 15.734], [1.977, 9.54, 19.448], [0.386, 0.227, 17.106], [5.475, 9.547, 19.444], [8.973, 0.295, 21.03], [5.474, 7.02, 19.645], [9.16, 4.248, 17.306], [5.474, 0.297, 21.029], [9.06, 0.82, 15.56], [7.305, 3.334, 17.732], [5.474, 1.77, 19.639], [7.299, 2.07, 15.612], [7.225, 8.134, 19.928], [7.225, 4.252, 21.401], [5.474, 5.547, 21.033], [0.226, 2.88, 19.93], [3.725, 4.251, 21.405], [2.013, 2.311, 16.038], [7.27, 7.383, 15.969], [8.993, 9.971, 17.217], [7.206, 8.474, 17.759], [9.048, 8.525, 15.885], [4.073, 0.621, 17.067], [0.609, 4.78, 15.702], [0.224, 4.25, 21.401], [8.975, 7.015, 19.635], [3.689, 3.137, 17.875], [7.227, 6.694, 21.455], [8.679, 3.591, 15.338], [7.225, 2.884, 19.927], [1.974, 7.013, 19.642], [9.864, 6.611, 14.282], [3.723, 8.132, 19.932], [0.476, 1.029, 15.04], [7.224, 9.502, 21.403], [0.223, 9.499, 21.399], [6.487, 1.122, 14.046], [1.974, 1.763, 19.64], [8.574, 6.067, 16.685], [3.787, 8.431, 17.747], [3.722, 6.693, 21.46], [5.29, 4.245, 17.272], [8.975, 1.766, 19.641], [1.904, 7.748, 16.026], [3.687, 6.489, 14.188], [1.852, 4.069, 17.314], [3.724, 2.883, 19.93], [10.328, 4.398, 13.964], [0.272, 2.535, 13.817], [3.925, 7.06, 16.044], [1.974, 5.543, 21.034], [5.474, 4.298, 19.446], [3.723, 1.443, 21.456], [3.725, 9.501, 21.405], [1.881, 9.373, 17.296], [7.223, 1.444, 21.454], [8.972, 9.543, 19.445], [3.962, 1.632, 14.488], [5.527, 9.775, 17.387], [8.975, 4.292, 19.444], [0.224, 1.441, 21.459], [0.15, 2.985, 17.832], [0.024, 6.878, 16.329], [4.566, 9.937, 13.166], [8.974, 5.546, 21.028], [0.177, 8.35, 17.832], [0.225, 8.129, 19.927], [1.976, 4.292, 19.449], [0.21, 8.97, 8.512], [6.589, 7.394, 10.95], [2.708, 9.483, 13.515], [5.91, 8.912, 13.813], [5.779, 6.091, 16.484], [3.393, 5.397, 16.929]]}, "run_times": ["melt and quench of 2 cells with the learned potential PET-MAD, 64 runs (150 atoms): 2,123 to 4,184 s each on 4 vCPUs (AMD EPYC, Intel Xeon).", "r²SCAN relaxation, 127 runs (150 atoms): 63 to 584 s each on 16 vCPUs (AMD EPYC, Intel Xeon).", "HSE06 single point, 4 runs (150 atoms): 293 to 664 s each on 16 vCPUs (AMD EPYC)."]}